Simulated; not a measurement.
{"formula": "Sc8P4S3", "space_group": "C2/m", "property": "relaxed structure and formation energy", "method": {"name": "r²SCAN", "program": "dft", "known_error": "On compounds other than oxides and halides in our tests, it missed measured formation enthalpies by 0.06 eV per atom and volumes by 1.6% on average. Its competing phases and elements may have used any of our builds. Put on one zero, their energies agreed within 0.13 meV per atom in nine of ten, but about one magnetic run in fifty ended in another state."}, "notes": ["A learned potential took the relaxation's first steps, and DFT finished it. No distortion of lower symmetry was looked for, except any that an order of spins or orbitals brings, so the crystal may be unstable against one.", "The hull is built from a list of measured and predicted phases of these elements, in the same method. Most of those were relaxed by a learned potential and then loosely by DFT, which in a few left the potential's cell as it was.", "In our tests the cohesive energies of 22 transition metals missed by 0.4 eV per atom on average, and a compound carries its elements' errors in proportion.", "The states at the Fermi level are averaged over about 0.1 eV.", "A label such as Sc1 counts that element's sites, in the structure's order.", "The formation energy is relative to hcp Sc (ferromagnetic in r²SCAN, unlike the real metal; the moments lower that metal by about 40 meV per Sc atom), black P (measured enthalpies usually start from red P or else from white P, which lies higher) and orthorhombic S₈.", "Our list of phases has no other structure of this formula, so none was compared."], "values": {"formation_energy_eV_per_atom": -1.79, "energy_above_hull_meV_per_atom": 20, "cohesive_energy_eV_per_atom": 5.43, "band_gap_eV": 0.0, "states_at_fermi_level_per_eV_per_atom": 0.43, "unenhanced_sommerfeld_coefficient_mJ_per_K2_per_mol_of_atoms": 1.02, "density_g_per_cm3": 3.35, "volume_Å3_per_atom": 19.17, "magnetic_order": "none", "dimensions_of_bonding": 3, "is_polar": false, "nearest_neighbours_Å": {"Sc–P": 2.56, "Sc–S": 2.62}, "neighbours": {"Sc1": "3 P (1 at 2.57 and 2 at 2.62 Å), 2 S at 2.62 Å and 12 Sc at 3.63 to 3.78 Å", "Sc2": "3 P (1 at 2.58 and 2 at 2.62 Å), 3 S (2 at 2.62 and 1 at 2.66 Å) and 12 Sc at 3.66 to 3.74 Å [ScP₃S₃ octahedron]", "Sc3": "2 P at 2.56 and 2.59 Å, 3 S (2 at 2.62 and 1 at 2.64 Å) and 12 Sc at 3.61 to 3.79 Å", "Sc4": "4 P (1 at 2.59, 1 at 2.61 and 2 at 2.62 Å), 1 S at 2.64 Å and 12 Sc at 3.61 to 3.79 Å", "P1 and P2": "6 Sc at 2.56 to 2.61 Å", "P3": "6 Sc at 2.62 Å", "S1 and S2": "6 Sc at 2.62 to 2.66 Å"}, "lowest_mixture_of_other_formulas": [{"formula": "Sc2PS", "space_group": "R-3m", "share_of_atoms": 0.8, "formation_energy_eV_per_atom": -1.966, "structure_is_by_analogy": true}, {"formula": "Sc3P2", "space_group": "Pnma", "share_of_atoms": 0.111, "formation_energy_eV_per_atom": -1.425, "structure_is_from": "the Materials Project"}, {"formula": "Sc3P", "space_group": "Pnma", "share_of_atoms": 0.089, "formation_energy_eV_per_atom": -0.893, "structure_is_from": "the Materials Project"}], "energy_above_that_mixture_meV_per_atom": 20}, "structure": {"cell": {"a": 10.465, "b": 10.478, "c": 7.399, "beta": 134.86}, "sites": [["Sc", "4g", 0, 0.2457, 0], ["Sc", "4h", 0, 0.2536, 0.5], ["Sc", "4i", 0.2465, 0, 0.4887], ["Sc", "4i", 0.249, 0, 0.0029], ["P", "2a", 0, 0, 0], ["P", "2d", 0, 0.5, 0.5], ["P", "4e", 0.25, 0.25, 0], ["S", "2c", 0, 0, 0.5], ["S", "4f", 0.25, 0.25, 0.5]], "relaxed_in": "r²SCAN", "before_relaxation": {"source": "a calculated one from the Alexandria database", "space_group": "C2/m", "cell": {"a": 10.472, "b": 10.487, "c": 7.403, "beta": 134.89}, "sites": [["Sc", "4g", 0, 0.246, 0], ["Sc", "4h", 0, 0.2534, 0.5], ["Sc", "4i", 0.2468, 0, 0.4894], ["Sc", "4i", 0.249, 0, 0.0027], ["P", "2a", 0, 0, 0], ["P", "2d", 0, 0.5, 0.5], ["P", "4e", 0.25, 0.25, 0], ["S", "2c", 0, 0, 0.5], ["S", "4f", 0.25, 0.25, 0.5]]}}, "notes_on_the_results": {"notes": ["Through its 2 to 4 P and 1 to 3 S, each Sc shares edges with 8 to 12 Sc, and corners with 6 to 9 Sc (Sc–P/S–Sc 92 to 180°).", "The relaxed crystal is itself among the listed phases, one from Alexandria.", "No lower state came from starting with parallel spins. The first, coarse run had moments, which died in the relaxation."]}, "run_times": {"relaxation_and_ground_state": ["The learned potential PET-MAD, first guess at the structure, which DFT may not use (15 atoms): 11 s on 4 vCPUs (Intel Xeon).", "r²SCAN single point, 2 runs (15 atoms): 7 s (3×3×3 k-mesh, spin-polarised) and 11 s (5×5×5 k-mesh, light settings) on 4 vCPUs.", "r²SCAN single point, 3 runs (15 atoms): from 6 s to 15 s (both of those: 5×5×5 k-mesh, spin-polarised, light settings) on 16 vCPUs, summing to 32 s.", "r²SCAN relaxation (15 atoms, 5×5×5 k-mesh, spin-polarised, 4 steps): 27 s on 16 vCPUs (Intel Xeon).", "r²SCAN relaxation (15 atoms, 5×5×5 k-mesh, spin-polarised, 4 steps): 4 s on one H100 GPU.", "r²SCAN single point with band energies (15 atoms, 180 k-points, bands at 239 k-points): 3 s on one H100 GPU.", "Together these used 18 vCPU-minutes and 7 s of an H100."]}}